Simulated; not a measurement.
{"formula": "Sr2GaNbO6", "space_group": "C2/m", "property": "refractive index and optical absorption", "method": {"name": "r²SCAN by independent particles, moved to HSE06's gap, without excitons, local fields, phonons or spin–orbit coupling", "program": "dft", "known_error": "In our tests on 54 crystals with direct gaps over 1.2 eV, it missed the refractive index measured below the gap by 3% on average, while Abbe numbers were about a quarter too high, and absorption near the edge was often only half the measured."}, "notes": ["The onsets share the error of HSE06's gap. In our tests on 35 oxides of early transition metals to which it gave over 4 eV, HSE06's gap was always wider than the measured one, mostly an edge of absorption, by 1.0 eV on average.", "The remaining notes are on the crystal's structure and ground state.", "In a wide-gap oxide of Ti, V, Nb, Ta, Mo or W, the gap in r²SCAN is typically 0 to 15% below the measured edge of absorption, by our tests."], "structure": {"cell": {"a": 9.652, "b": 5.574, "c": 5.593, "beta": 125.4}, "sites": [["Sr", "4i", 0.2503, 0, 0.7516], ["Ga", "2a", 0, 0, 0], ["Nb", "2d", 0, 0.5, 0.5], ["O", "4i", 0.2499, 0, 0.2887], ["O", "8j", 0.0199, 0.2498, 0.7699]], "relaxed_in": "r²SCAN", "starting_structure": "a calculated one from the Alexandria database"}, "values": {"refractive_index_at_long_wavelengths": 2.05, "electronic_permittivity": 4.2, "refractive_index_at_589_nm": 2.1, "birefringence_at_long_wavelengths": 0.008, "birefringence_at_589_nm": 0.008, "abbe_number": 32, "onset_of_direct_absorption_at_1_per_μm_eV": 5.11, "onset_above_band_gap_eV": 0.15, "onset_of_direct_absorption_at_10_per_μm_eV": 5.52, "direct_absorption_at_589_nm_per_μm": 0, "efficiency_of_an_ideal_solar_cell_0.5_μm_thick_by_direct_absorption_percent": 0.0}, "ground_state": {"method": "r²SCAN", "program": "dft", "energy_above_hull_meV_per_atom": 0, "magnetic_order": "none"}, "notes_on_the_results": {"notes": ["Every transition is moved up by 1.06 eV, which makes the least direct gap 4.96 eV, as in HSE06. That is also its band gap.", "The transition across r²SCAN's least direct gap, at Γ, is forbidden or nearly so: its Kane energy 2|p|²/m is under 0.01 eV. The first transition at that point whose mean Kane energy is 1 eV or more lies 0.57 eV higher.", "The polarisations' onsets lie close together: their spread, from where one reaches 1 per μm to where all do, is 0.02 eV.", "Up to 12 eV, the mean ε₂, smoothed by 0.1 eV, has peaks of 6.9 at 5.9 eV and 5.1 at 9.9 eV.", "The remaining notes are on the crystal's structure and ground state.", "The crystal's relaxation began in space group P2_1/c with 20 atoms in the primitive cell, and ended within 0.03 Å of the higher symmetry of space group C2/m."]}, "run_times": {"this_property": ["HSE06 single point with band energies (10 atoms, 48 k-points, bands at 7 k-points): 13 s on 16 vCPUs (AMD EPYC).", "r²SCAN single point with independent-particle optics (10 atoms, 5×5×5 k-mesh, 85 bands, k·p interpolation between the k-points): 39 s on 4 vCPUs (AMD EPYC).", "r²SCAN single point with independent-particle optics (10 atoms, 5×5×5 k-mesh, 1 k-point for the optics, 33 empty bands): 10 s on 4 vCPUs (AMD EPYC).", "Together these used 6.7 vCPU-minutes."]}}